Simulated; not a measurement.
{"formula": "NdTeO3Br", "space_group": "P4/nmm", "property": "band gap under pressure", "method": {"name": "r²SCAN+rVV10, from cells of slightly less and more volume with the shape and atoms relaxed, at 0 K", "program": "our DFT code", "known_error": "In our tests of r²SCAN on nine mostly stiff crystals without moments, the gap's dE/d ln V was on average 1.0 eV from the measured one and its dE/dP 7 meV per GPa, though a soft crystal's error per GPa can be many times that; none of those tests used our PAW files with 4f in the core."}, "notes": ["Its molecules, chains or layers are only weakly bound to one another, so the modulus, and any slope per GPa, is rough.", "With 4f held in the core, the band edges are those of the other electrons, and the real crystal may have a 4f level between them.", "The slopes leave out spin–orbit coupling, which can change them.", "The remaining notes are on the crystal's structure and ground state.", "Nd is calculated as trivalent, with its 4f electrons held in the core, so their moment and levels are left out. Its PAW file is pslibrary's, regenerated with an added f projector that was set by agreement with VASP.", "The ground state's values with spin–orbit coupling are our DFT code's without it, plus the changes that VASP finds in r²SCAN, since our DFT code can't add it with our PAW files that hold 4f electrons in the core."], "caution": "Some of these results are doubtful; see the notes after them.", "values": {"gap_slope_with_pressure_meV_per_GPa": -23.6, "gap_slope_with_log_volume_eV": 0.99, "least_direct_gap_slope_with_log_volume_eV": null, "hydrostatic_bulk_modulus_GPa": 42.1}, "structure": {"origin_choice": 2, "cell": {"a": 3.881, "c": 26.481}, "sites": [["Nd", "2c", 0.25, 0.25, 0.0471], ["Nd", "2c", 0.25, 0.25, 0.709], ["Te", "2c", 0.25, 0.25, 0.2056], ["Te", "2c", 0.25, 0.25, 0.3867], ["Br", "2c", 0.25, 0.25, 0.5488], ["Br", "2c", 0.25, 0.25, 0.8916], ["O", "2a", 0.75, 0.25, 0], ["O", "2c", 0.25, 0.25, 0.2803], ["O", "4f", 0.75, 0.25, 0.2239], ["O", "4f", 0.75, 0.25, 0.3518]], "relaxed_in": "r²SCAN+rVV10", "starting_structure": "a calculated one from the Materials Project"}, "ground_state": {"method": "r²SCAN+rVV10", "program": "our DFT code", "energy_above_hull_meV_per_atom": 102, "band_gap_eV": 0.59, "band_gap_with_spin_orbit_eV": 0.55, "magnetic_order_without_4f_moments": "none"}, "notes_on_the_results": {"notes": ["With 2% less and more volume (steps of 0.02 in ln V), and the shape and atoms relaxed, the pressure changes by +0.95 and −0.73 GPa, which is a bulk modulus of 42.1 GPa. Each 1% of volume changes a by 0.09% and c by 0.82%.", "The r²SCAN+rVV10 gap changes by −17 meV when squeezed and by +23 meV when stretched, so dE/d ln V is 0.99 eV and dE/dP is −23.6 meV per GPa.", "The least direct gap changes by +5 meV when squeezed and by +4 meV when stretched. Those make no single slope. The squeezed side alone gives a dE/d ln V of −0.24 eV and the stretched side 0.22, and neither counts as a result.", "A small strain leads to a lower energy, so the structure may be unstable, and these results are for it with its symmetry kept.", "A slope of under 1 eV in the volume is within the method's error, so even its sign is unsure.", "The remaining notes are on the crystal's structure and ground state.", "Another structure of this formula, one built by analogy with a form of HoTeClO₃, in space group Pnma, lies 85 meV per atom below the crystal.", "At its size, the gap in r²SCAN+rVV10 is typically 20 to 40% too narrow, by our tests, and can be under half the real one."]}, "run_times": {"this_property": ["Our DFT code, r²SCAN+rVV10 relaxation in a fixed cell, 5 runs (24 atoms, 98 k-points): from 21 s (5 steps) to 42 s (8 steps) on 16 vCPUs, summing to 2.6 min.", "Our DFT code, r²SCAN+rVV10 single point with band energies, 3 runs (24 atoms, 64 k-points, bands at 27 k-points): 10 to 12 s each on 16 vCPUs (AMD EPYC), summing to 33 s.", "Together these used 50 vCPU-minutes."]}}